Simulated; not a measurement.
{"formula": "LaCrAs2", "space_group": "R-3m", "property": "band gap", "method": {"name": "HSE06, without phonons or spin–orbit coupling", "program": "dft", "known_error": "In our tests HSE06 closed several narrow gaps, of up to 0.3 eV, and an optical one of 0.75 eV. A zero can also be false where the real crystal has a lower symmetry."}, "notes": ["The run keeps the crystal's symmetry, so it could miss a gap that needs orbitals or charges to order.", "The remaining notes are on the crystal's structure and ground state.", "r²SCAN puts the magnetic metals Cr, Fe and Co too low in energy beside many of their compounds, so one that has been made can seem unstable, most of all where that element is among its competing phases.", "r²SCAN can give a metal moments that are too large, or that the real one lacks, and can choose the wrong order."], "values": {"band_gap_eV": 0.0}, "structure": {"cell": {"a": 4.074, "c": 18.558}, "sites": [["La", "3a", 0, 0, 0], ["Cr", "3b", 0, 0, 0.5], ["As", "6c", 0, 0, 0.232]], "relaxed_in": "r²SCAN", "starting_structure": "a calculated one from the Alexandria database"}, "ground_state": {"method": "r²SCAN", "program": "dft", "energy_above_hull_meV_per_atom": 89, "band_gap_eV": 0.0, "magnetic_order": "antiferromagnetic"}, "notes_on_the_results": {"notes": ["The valence and conduction bands overlap, by at least 0.54 eV."]}, "run_times": {"this_property": ["HSE06 single point with band energies (8 atoms, 100 k-points, bands at 1 k-point, spin-polarised): 39 s on 16 vCPUs (Intel Xeon).", "HSE06 single point (8 atoms, 100 k-points, spin-polarised): 21 s on 16 vCPUs (Intel Xeon).", "Together these used 16 vCPU-minutes."]}}